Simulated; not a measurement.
{"material": "Mn₅Ge₃ on 6H-SiC(0001)", "family": "contacts to silicon carbide", "design": {"semiconductor": "6H-SiC", "face": "(0001)", "contact": "Mn5Ge3"}, "method": "Our DFT code. The contact is strained by up to 7% to fit the semiconductor's face, in up to eight orientations. For each, the learned potential PET-MAD searches where the two crystals end and how their outer atoms lie. Cells are ranked by its interface energy plus its energy for straining 1 nm of the contact. The lowest four, of those within 0.4 J/m² of the lowest, are relaxed in r²SCAN with PAW at 480 eV. Each alternates semiconductor and contact, with no vacuum and two interfaces, which are searched separately. Unless the face is polar, its barrier is the mean of the two. The electrostatic potential in the semiconductor's middle places the bulk's HSE06 band edges against r²SCAN's Fermi level, and the result is the mean over the cells. A cell's k-mesh is shifted to leave out the zone's centre and its other high-symmetry points, so that r²SCAN's narrow gap holds the Fermi level back less. VASP supplied the edges' small steps from the k-mesh to the true extrema, and the valence edge's rise by spin–orbit coupling.", "check_against_measurements": {"summary": "This method failed its comparison with measurements on such contacts. Against 8 published barriers of cleanly laid or reacted contacts on bare 6H-SiC, it was 0.39 eV off (root mean square), and 0.18 eV too high on average. Seven more, on oxygen-covered 3C-SiC, were 0.71 eV too low. Over all 15, the difference between two contacts was 0.51 eV off, which is worse than the 0.41 eV of predicting none, and had the right sign in only 12 of 23 pairs that differ by 0.2 eV or more. Most compounds, and interface energies, are unchecked. The calculated gaps are 0.11 to 0.14 eV under the measured ones in Hara's thesis (Kyoto University). So these values are this method's, and aren't known to be a real contact's.", "properties": {}}, "no_result": "1 of its 1 cells gave no result, as their electrons didn't reach self-consistency, their distances or energies were impossible, or their runs were lost.", "run_times": ["structure search with the learned potential PET-MAD (221 atoms): 1,032 s on 16 vCPUs (AMD EPYC)."]}